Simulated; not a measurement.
{"formula": "Nb5Te4", "space_group": "I4/m", "property": "dilute substitutional solute", "of": {"solute": "Zr"}, "method": {"name": "r²SCAN supercell, relaxed in a fixed cell and corrected for its strain", "program": "dft", "known_error": "In pure non-magnetic metals, plain r²SCAN missed 22 measured heats of solution by 0.13 eV on average and up to 0.5, 32 changes of volume by 0.6 Å³ and up to 3.8, with transition metals' the worst, and 18 bindings with a vacancy by 0.07 eV and up to 0.2, and all three heats at saturation were 0.3 to 0.7 eV too high; no compound was checked."}, "notes": ["One atom of Zr took the place of one of Nb or Te in a supercell of 54 atoms that repeats every 10.4 Å, and the atoms were relaxed in the fixed cell. Each of three unlike sites was calculated.", "An element's sites are numbered in the order in which the structure lists them.", "The values leave out spin–orbit coupling.", "The remaining notes are on the crystal's structure and ground state.", "A real form can lie above another if it is made at high pressure or temperature. DFT can also misrank two forms, as r²SCAN puts rutile above anatase, and hcp Co above bcc."], "caution": "Some of these results are doubtful; see the notes after them.", "structure": {"cell": {"a": 10.377, "c": 3.709}, "sites": [["Nb", "2a", 0, 0, 0], ["Nb", "8h", 0.3131, 0.382, 0], ["Te", "8h", 0.0624, 0.2844, 0]], "relaxed_in": "r²SCAN", "starting_structure": "a measured one from the Crystallography Open Database"}, "values": {"replaces": "Nb", "site": ["Nb", "8h", 0.3131, 0.382, 0], "heat_of_solution_from_its_element_eV": -1.11, "chemical_potential_of_the_replaced_atom_for_that_heat_from_its_element_eV": 0.0, "heat_of_solution_at_saturation_eV": 0.03, "change_of_volume_Å3_per_solute_atom": 4.5}, "ground_state": {"method": "r²SCAN", "program": "dft", "energy_above_hull_meV_per_atom": 17, "magnetic_order": "none"}, "notes_on_the_results": {"notes": ["Its heat of solution on Nb2 is −1.11 eV, counted from ω-Zr (space group P6/mmm, lower in r²SCAN than its usual form), so dissolving it gives off heat. That is for the growth of the host that favours the solute most, with a chemical potential, counted from the element at 0 K, of 0.00 eV for Nb, in equilibrium with elemental Nb. The heat would be −0.43 eV on Nb1 and 0.85 eV on Te, in the growth that favours each. At saturation the heat on Nb2 is 0.03 eV, with chemical potentials, counted from the elements at 0 K, of −1.15 eV for Zr and 0.00 eV for Nb, in equilibrium with elemental Nb, solid Nb₉Te₈ (structure by analogy) and solid Zr₅Te₈ (structure by analogy). That heat depends on how stable solid Nb₉Te₈ and solid Zr₅Te₈ really are, for which only a predicted structure was used. The higher the heat at saturation, the less dissolves.", "With the Zr on Nb2, relaxing moves the nearest atoms: 5 Te by 0.04 Å outwards on average; 4 Nb by 0.02 Å outwards on average. The Zr ends 0.08 Å off the site, and as nearest neighbours has 5 Te at 2.81 to 2.88 Å and 4 Nb at 3.05 to 3.34 Å. By the cell's stress and the host's bulk modulus, each atom of Zr would swell the crystal by 4.5 Å³, or 20% of a mean atom's volume. The Zr has next to no moment.", "On Nb1 the Zr would change the volume by +2.2 Å³, and has 8 Nb at 3.01 Å and 4 Te at 3.01 Å. On Te it would change the volume by −2.8 Å³, ends 0.62 Å off the site, and has 5 Nb at 2.77 to 3.10 Å and 3 Te at 3.16 to 3.30 Å.", "No site between the atoms was calculated. Each cell was relaxed again after the Zr had been pushed 0.3 Å off its place, so that no symmetry could hold it. That lowered the cell's energy by 0.09 eV for the lone Zr on Te, and the results above are for that form. A lower form may still have been missed. Zero-point motion and the entropy of vibrations are left out.", "The remaining notes are on the crystal's structure and ground state.", "The crystal lies 17 meV per atom above another structure of this formula, one from the Materials Project in space group I4/m too, with much the same sites but 8% larger in volume."]}, "run_times": {"this_property": ["Choice of a supercell: 3 s on 16 vCPUs (AMD EPYC).", "r²SCAN single point (9 atoms, 768 k-points): 9 s on 16 vCPUs (AMD EPYC).", "r²SCAN single point, 10 runs: from 11 s (9 atoms, 768 k-points) to 3.6 min (54 atoms, 128 k-points) on 16 vCPUs (AMD EPYC), summing to 17 min.", "r²SCAN relaxation in a fixed cell, 10 runs (54 atoms, 3×3×3 k-mesh): from 17 s (4 steps) to 2.9 min (9 steps) on 16 vCPUs (AMD EPYC), summing to 16 min.", "Together these used 8.9 vCPU-hours.", "Its runs, timed or not, include those on the perfect crystal, but not any shared ones behind its elements' energies and its competing phases."]}}